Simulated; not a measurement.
{"formula": "FeZnSb2", "space_group": "P-3m1", "property": "altermagnetism and spin splitting", "method": {"name": "r²SCAN", "program": "dft", "known_error": "Its classing of a given order agreed with a second analysis for all 137 antiferromagnets in our tests, so it is as sure as the calculated order and structure."}, "notes": ["The values leave out spin–orbit coupling.", "The remaining notes are on the crystal's structure and ground state.", "r²SCAN puts the magnetic metals Cr, Fe and Co too low in energy beside many of their compounds, so one that has been made can seem unstable, most of all where that element is among its competing phases.", "A non-collinear magnetic order, of which none was calculated, may be lower.", "r²SCAN can give a metal moments that are too large, or that the real one lacks, and can choose the wrong order."], "caution": "The crystal's structure or ground state is in some doubt; see the notes after the results.", "structure": {"cell": {"a": 4.291, "c": 5.183}, "sites": [["Fe", "1a", 0, 0, 0], ["Zn", "1b", 0, 0, 0.5], ["Sb", "2d", "1/3", "2/3", 0.2156]], "relaxed_in": "r²SCAN", "starting_structure": "a calculated one from the Materials Project"}, "values": {"is_altermagnet": false, "largest_spin_moment_within_a_sphere_μB": 2.55}, "ground_state": {"method": "r²SCAN", "program": "dft", "energy_above_hull_meV_per_atom": 150, "magnetic_order": "antiferromagnetic"}, "notes_on_the_results": {"notes": ["In the calculated order, spins are opposed in 2/3 of the Fe–Fe pairs at 4.29 Å and in all at 5.18 Å. The real crystal's pattern can be another.", "It isn't an altermagnet, since a translation takes one spin's atoms to the other's, which makes the two spins' bands the same at every k-point. None of the orders that were searched is one.", "The remaining notes are on the crystal's structure and ground state.", "In its magnetic order, a distortion strains the crystal by up to 0.8%, which is averaged out in the structure that is given."]}}